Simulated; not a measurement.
{"formula": "Hf6Zr3O", "space_group": "Cmc2_1", "property": "plasma frequency and Fermi velocity", "method": {"name": "r²SCAN", "program": "The DFT code and BoltzTraP2 26.3.1", "known_error": "In our tests on 28 metals, its plasma frequencies missed the measured ones by 13% in the median and were mostly too high, most of all in the magnets Fe and FeSn, at 1.7 and 2.6 times the measured."}, "notes": ["BoltzTraP2 interpolated the bands from 1630 irreducible k-points. The sums over the Fermi surface are at 300 K, without spin–orbit coupling. The plasma frequency is Drude's, unscreened. All electrons are taken to have one mean free path λ, which isn't calculated. Correlations that make electrons heavier are left out."], "structure": {"cell": {"a": 9.692, "b": 16.711, "c": 5.11}, "sites": [["Hf", "4a", 0, 0.0562, 0], ["Hf", "4a", 0, 0.2773, 0.4951], ["Hf", "8b", 0.1659, 0.4443, 0.4997], ["Hf", "8b", 0.1668, 0.2217, 0.0023], ["Zr", "4a", 0, 0.3904, 1.0002], ["Zr", "8b", 0.1658, 0.1103, 0.4947], ["O", "4a", 0, 0.1679, 0.7535]], "relaxed_in": "r²SCAN", "starting_structure": "a calculated one from the Alexandria database"}, "values": {"plasma_frequency_eV": 2.85, "rms_fermi_velocity_1e5_m_per_s": 3.57, "resistivity_times_mean_free_path_1e-16_ohm_m2": 22.4, "lowest_plasma_frequency_eV": 2.04, "highest_plasma_frequency_eV": 3.88, "resistivity_times_mean_free_path_along_best_axis_1e-16_ohm_m2": 12.3, "resistivity_times_mean_free_path_along_worst_axis_1e-16_ohm_m2": 41.1}, "ground_state": {"method": "r²SCAN", "program": "dft", "energy_above_hull_meV_per_atom": 21, "magnetic_order": "none"}, "notes_on_the_results": {"notes": ["The plasma frequency is 3.88 eV along c, 2.26 along b and 2.04 along a, with a root mean square of 2.85. On their own k-mesh, these sums have 0.50 states per eV and atom at the Fermi level.", "The resistivity times λ is 12.3 × 10⁻¹⁶ Ω m² along c, 35.8 along b and 41.1 along a, with a harmonic mean of 22.4."]}, "run_times": {"this_property": ["r²SCAN single point with band energies, 10 runs (20 atoms, 120 k-points): from 32 s (bands at 42 k-points) to 6.0 min (bands at 815 k-points) on 16 vCPUs (AMD EPYC), summing to 29 min.", "BoltzTraP2, band interpolation and Boltzmann transport, 5 runs (20 atoms, 12 bands): from 3 s (42 irreducible k-points) to 23 s (1,630 irreducible k-points) on 4 vCPUs (AMD EPYC), summing to 39 s.", "Together these used 7.8 vCPU-hours."]}}